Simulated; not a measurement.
{"formula": "Bi2Se3", "space_group": "R-3m", "property": "a dopant's or impurity's charge states, levels and formation energy", "of": {"defect": "Be on Bi's site"}, "series": ["Guests on Bi's site in Bi2Se3 (R-3m)", "Be on Bi's site in different crystals"], "results": {"r²SCAN+rVV10": {"method": {"name": "r²SCAN+rVV10 supercell at one k-point, searched from several starting structures in PBEsol, corrected for its size, and set against HSE06's band edges, with the energies of the states that are stable or nearly so from a larger supercell of 95 atoms at four k-points", "program": "VASP 6.6.1 for the supercells and the alignment of the band edges, and our DFT code for the host's permittivities, gap in HSE06 and competing phases, with our own scripts for the search, the relaxations and the size correction", "known_error": "As it's run here, 23 levels of single acceptors were 0.20 eV from measured ones on average, or 48% of their mean depth, and mostly too deep. It gave no value for 1 more, which may be the harder ones. For impurities of all sorts it missed our pass mark in Ge, since it lacked over a fifth of the levels and it often mistook the change from one guest to another: 29 levels were 24% of the gap off on average, and mostly too high. The tests of the method as it's run here weren't blind: the calculation, and our rules for which values count, were refined after results on those cases had been seen, though nothing was fitted to them. With earlier builds and no larger supercell, a blind test missed our pass mark on 15 acceptors, whose depths were 0.20 eV from measured ones on average (75% of the mean depth), and mostly too large. Formation energies were checked only for 8 interstitial 3d metals in Si, and were 0.43 eV (16%) from measured ones on average, and mostly too low.", "formation_energies": "They are VASP's, all raised by 0.01 eV, which is our DFT code's difference from it on single points at a charge of −1, each with its own elements. That is because VASP's PAW files here are lighter."}, "values": {"host_band_gap_in_HSE06_eV": 0.81, "stable_charges": [0, -1], "transition_levels": [{"charges": "0/-1", "rests_on": "a hydrogen-like model with r²SCAN's band mass", "above_valence_band_eV": 0.0, "below_conduction_band_eV": 0.81, "kind": "shallow acceptor"}], "formation_energy_with_fermi_level_at_valence_band_top_eV": {"+1": 1.54, "0": 1.4, "-1": 1.4}, "formation_energy_with_fermi_level_in_mid_gap_eV": 0.99, "growth_for_these_energies": {"favours_the_defect": "most", "chemical_potentials_from_elements_at_0_K_eV": {"Be": -1.88, "Bi": -1.09}, "in_equilibrium_with": ["elemental Se", "solid BeSe from the Materials Project"]}}, "bader_charges": {"method": "Bader's partition of r²SCAN+rVV10's density in our DFT code, on VASP's structures and spins, in units of e. They are usually much smaller than formal charges.", "by_the_cell's_charge": {"−1": {"guest": 1.63, "atom_that_it_replaces": 1.11, "nearest_neighbours": [{"element": "Se", "count": 3, "mean_charge": -1.01, "in_the_perfect_crystal": -0.66}]}}}, "second_code": {"method": "Our DFT code repeated the stable states in r²SCAN+rVV10 as single points on VASP's structures and spins, with its own PAW files and its own energies of the elements. It then searched each for a lower electronic state, with the spin free and the atoms held. The structures, the band edges, any change in a larger supercell and any hydrogen-like estimate are taken from the first calculation, so those aren't checked.", "formation_energy_from_the_elements_in_mid_gap": {"VASP_eV": 0.19, "dft_eV": 0.2, "difference_as_percent": 5.7}, "search_by_charge": {"−1": "It found no state more than 0.05 eV lower."}}}, "HSE06": {"method": {"name": "HSE06 supercell at one k-point, with the atoms relaxed from where r²SCAN+rVV10 left them after a search in PBEsol, and corrected for its size, with r²SCAN+rVV10's changes of energy in a larger supercell of 95 atoms at four k-points", "program": "Our DFT code, after the semilocal runs in VASP 6.6.1, with our own scripts for the search, the relaxations and the size correction", "known_error": "As it's run here, 22 levels of single acceptors were 0.12 eV from measured ones on average, or 29% of their mean depth. It gave no value for 2 more, which may be the harder ones. For impurities of all sorts it missed our pass mark in Ge, since it lacked over a fifth of the levels and it often mistook the change from one guest to another: 30 levels were 24% of the gap off on average, and mostly too high. The tests of the method as it's run here weren't blind: the calculation, and our rules for which values count, were refined after results on those cases had been seen, though nothing was fitted to them."}, "values": {"host_band_gap_eV": 0.84, "stable_charges": [1, -1], "further_charges_may_be_stable": true, "transition_levels": [{"charges": "+1/-1", "above_valence_band_eV": 0.14, "below_conduction_band_eV": 0.7}]}}, "DD-RSH-CAM": {"method": {"name": "DD-RSH-CAM supercell at one k-point, with the atoms relaxed from where r²SCAN+rVV10 left them after a search in PBEsol, and corrected for its size, with r²SCAN+rVV10's changes of energy in a larger supercell of 95 atoms at four k-points", "program": "Our DFT code, after the semilocal runs in VASP 6.6.1, with our own scripts for the search, the relaxations and the size correction", "known_error": "As it's run here, 20 levels of single acceptors were 0.53 eV from measured ones on average, or 122% of their mean depth, and mostly too deep. We count that as a miss. It gave no value for 4 more, which may be the harder ones. For impurities of all sorts it missed our pass mark in Ge, since it lacked over a fifth of the levels and it often mistook the change from one guest to another: 30 levels were 23% of the gap off on average, and mostly too high. The tests of the method as it's run here weren't blind: the calculation, and our rules for which values count, were refined after results on those cases had been seen, though nothing was fitted to them."}, "values": {"host_band_gap_eV": 0.75, "stable_charges": [1, -1], "further_charges_may_be_stable": true, "transition_levels": [{"charges": "+1/-1", "above_valence_band_eV": 0.04, "below_conduction_band_eV": 0.71}]}}}, "agreement": "The functionals r²SCAN+rVV10, HSE06 and DD-RSH-CAM agree that this defect can turn negative (an acceptor level), but not on whether it can also turn positive (a donor level): in r²SCAN+rVV10 it is stable at a charge of 0 and −1; in HSE06 and DD-RSH-CAM at +1 and −1. A level counts here however deep it is, and needn't dope the crystal. Further charges may be stable in HSE06 and DD-RSH-CAM. The one level that can be compared is (+1/−1): HSE06 and DD-RSH-CAM put it 17% and 5% of the way up their gaps, and differ by 12% of the gap. These results aren't independent: the hybrids start from r²SCAN+rVV10's structures and spins, or from each other's, and try no other charge, and r²SCAN+rVV10 takes HSE06's band edges.", "formation_energy_from_the_elements_in_mid_gap": {"about": "The guest comes from its element at 0 K, and any atom that it replaces returns to its own, so no compound limits their chemical potentials. The Fermi level is in the middle of HSE06's gap, and each method has its own lowest charge there. The elements have r²SCAN's structures and magnetic orders in each method, but for weak moments and moves worth under 0.05 eV, and any change that r²SCAN found in a larger supercell is added in each. Unless it's noted otherwise, the r²SCAN and rev-vdW-DF2 values are VASP's, shifted by our DFT code's difference from it on single points in r²SCAN. The HSE06 value comes from the same code and supercells as its levels, with no dispersion forces. The rev-vdW-DF2 value comes from single points in VASP on r²SCAN's structures and spins, at each charge within 0.5 eV of the lowest in r²SCAN. HSE06's and rev-vdW-DF2's formation energies haven't been checked against measurements.", "r²SCAN+rVV10": {"program": "VASP, shifted towards our DFT code", "charge": -1, "energy_eV": 0.2}, "HSE06": {"program": "our DFT code", "charge": -1, "energy_eV": 0.08, "by_charge_with_fermi_level_at_valence_band_top_eV": {"+1": 0.22, "−1": 0.5}}, "rev-vdW-DF2": {"program": "VASP, shifted towards our DFT code", "charge": -1, "energy_eV": 0.31}, "agreement": {"on_the_sign": "too near zero to tell", "spread_eV": 0.23, "spread_as_percent_of_the_mean_size": 117}}, "explaining_quantities": {"about": "These are for the first supercell, and the charges that came out stable, except those whose energy is only an estimate. Each functional relaxes from the last one's structure, and stops once it's predicted to gain under 8 meV more (16 in r²SCAN, after its first step), so distances may be a few hundredths of an Å off its own minimum, or still the last one's. One k-point can split bonds that should be equal, by as much as 6% for a soft centre in a narrow gap, and so a splitting of that size doesn't show a real distortion. A guest's move off its site may be false too. Orbitals are Kohn–Sham ones at the supercell's one k-point, which misses the band edges, and count from that functional's own valence-band top with no correction for the cell's charge, so they aren't transition levels. The nearest atoms needn't all be bonded.", "host_band_edges_on_r²SCAN+rVV10's_structure_with_the_mean_potentials_aligned": {"r²SCAN+rVV10": {"valence_band_top_eV": 0.0, "conduction_band_bottom_eV": 0.59}, "HSE06": {"valence_band_top_eV": -0.17, "conduction_band_bottom_eV": 0.64}}, "host_static_permittivity_in_r²SCAN_principal_values": [14.5, 81.7, 81.7], "r²SCAN+rVV10": {"moments_and_shares": "within VASP's atomic spheres", "nearest_atoms_of_the_replaced_atom_Å": {"Se": [2.84, 2.85, 2.86, 3.07, 3.07, 3.07]}, "by_charge": {"-1": {"nearest_atoms_Å": {"Se": [2.19, 2.19, 2.19, 3.84, 3.87, 3.87]}, "guest_off_its_site_Å": 1.05, "largest_move_of_a_host_atom_Å": 0.27, "the_cell's_moment_μB": 0, "highest_filled_orbital": {"eV": -0.33, "percent_on_the_guest": 0}, "lowest_empty_orbital": {"eV": 1.12, "percent_on_the_guest": 1}}}}, "HSE06": {"moments_and_shares": "Hirshfeld's and Voronoi's, in our DFT code", "nearest_atoms_of_the_replaced_atom_Å": {"Se": [2.84, 2.84, 2.85, 3.06, 3.06, 3.07]}, "by_charge": {"+1": {"nearest_atoms_Å": {"Se": [2.23, 2.26, 2.29, 2.29], "Bi": [3.47, 3.53]}, "guest_off_its_site_Å": 0.91, "largest_move_of_a_host_atom_Å": 1.8, "the_cell's_moment_μB": 0, "highest_filled_orbital": {"eV": -0.18, "percent_on_the_guest": 1}, "lowest_empty_orbital": {"eV": 1.34, "percent_on_the_guest": 1}}, "-1": {"nearest_atoms_Å": {"Se": [2.19, 2.18, 2.19, 3.85, 3.86, 3.87]}, "guest_off_its_site_Å": 1.02, "largest_move_of_a_host_atom_Å": 0.28, "the_cell's_moment_μB": 0, "highest_filled_orbital": {"eV": -0.34, "percent_on_the_guest": 0}, "lowest_empty_orbital": {"eV": 1.38, "percent_on_the_guest": 1}}}}, "DD-RSH-CAM": {"moments_and_shares": "Hirshfeld's and Voronoi's, in our DFT code", "nearest_atoms_of_the_replaced_atom_Å": {"Se": [2.84, 2.84, 2.85, 3.07, 3.07, 3.07]}, "by_charge": {"+1": {"nearest_atoms_Å": {"Se": [2.23, 2.26, 2.29, 2.3], "Bi": [3.48, 3.53]}, "guest_off_its_site_Å": 0.91, "largest_move_of_a_host_atom_Å": 1.8, "the_cell's_moment_μB": 0, "highest_filled_orbital": {"eV": -0.22, "percent_on_the_guest": 1}, "lowest_empty_orbital": {"eV": 1.22, "percent_on_the_guest": 1}}, "-1": {"nearest_atoms_Å": {"Se": [2.19, 2.19, 2.19, 3.86, 3.87, 3.88]}, "guest_off_its_site_Å": 1.03, "largest_move_of_a_host_atom_Å": 0.28, "the_cell's_moment_μB": 0, "highest_filled_orbital": {"eV": -0.37, "percent_on_the_guest": 0}, "lowest_empty_orbital": {"eV": 1.28, "percent_on_the_guest": 1}}}}}, "structure": {"host": {"relaxed_in": "r²SCAN+rVV10", "relaxed_by": "our DFT code", "cell": {"a": 4.145, "c": 29.28}, "sites": [["Bi", "6c", 0, 0, 0.3994], ["Se", "3a", 0, 0, 0], ["Se", "6c", 0, 0, 0.2143]], "starting_structure": "a measured one from the Crystallography Open Database"}, "defect_in_r²SCAN+rVV10": {"supercell_vectors_Å": [[-10.362, 3.589, 0.0], [-4.145, -4.786, -9.76], [-6.217, -5.982, 9.76]], "the_16_nearest_atoms_from_the_guest_by_charge_Å": {"-1": [["Se", -1.87, -1.06, 0.41], ["Se", 1.87, -1.07, 0.4], ["Se", -0.01, 2.15, 0.4], ["Se", 2.06, 1.19, -3.01], ["Se", -2.1, 1.21, -3.01], ["Se", -0.01, -2.43, -3.01], ["Se", 2.06, 1.19, 3.32], ["Se", 0.01, -2.4, 3.32], ["Se", -2.1, 1.18, 3.32], ["Bi", -1.99, -3.52, -1.06], ["Bi", 2.06, 3.49, -1.08], ["Bi", 4.05, 0.03, -1.08], ["Bi", -2.08, 3.48, -1.06], ["Bi", 2.02, -3.54, -1.06], ["Bi", -4.09, 0.03, -1.05], ["Se", 0.01, -4.79, 0.52]]}}}, "notes": {"on all the methods": ["Charges from +1 to −1 were calculated, in a supercell of 50 atoms whose images lie 11.0 Å apart. There, at one mean-value k-point, away from Γ, VASP relaxed 45 defect structures with PBEsol, and then, with r²SCAN+rVV10, the best at each charge that the defect held. A relaxation stops, often at its first step in the second functional, once it is predicted to gain under 4 meV more in the first or 8 meV in the second (16 after its first step), and that gain is counted. One that runs out of steps may have up to 50 meV left. The size correction (after Kumagai and Oba) uses a static permittivity of 15 to 82 by axis. Of the structures in PBEsol, 24 began from random distortions, at charges of +1 and −1, and nine of these came to no usable end. Where PBEsol left other forms near the best there, the lowest few were relaxed in r²SCAN+rVV10 too. Last, three in PBEsol began from the best structure of a nearby charge. That stage found no clearly lower state that is counted.", "Only the nearest neighbours are listed, so longer bonds may be left out.", "Every value leaves out spin–orbit coupling, which in r²SCAN+rVV10 narrows the host's gap by 0.55 eV (91%).", "The host was relaxed with its symmetry kept. On a coarser k-mesh that both codes took, VASP's gap with the supercell's PAW files differs from our DFT code's in HSE06 by +0.001 eV (+0.1%), and in DD-RSH-CAM by +0.022 eV (+3.0%).", "DD-RSH-CAM's share of exact exchange comes from the electronic permittivity in r²SCAN, and wasn't made self-consistent. Fitted to the screening in the random-phase approximation on r²SCAN's bands, its inverse range is 1.19 Å⁻¹.", "Spin–orbit coupling closes the host's gap in r²SCAN, or nearly does, and may invert its bands, so that gap's change may understate how far the edges move.", "The search can still miss a lower structure. In 91 settled defects of a random sample, twelve further random starting structures at each charge that they held lowered the least energy at some Fermi level by over 0.1 eV in 11, in r²SCAN's first supercell. The median of those falls was 0.4 eV (17% of the gap), and the largest 1.9 eV. Counting unstable charges too, 27 of 424 states fell by over 0.1 eV. This record's values include no such further random structures.", "To scale any error here, 0.1 eV is 12% of this crystal's gap in HSE06. The tests and other runs of ours that the methods' notes cite mostly used earlier builds of the programs."], "on r²SCAN+rVV10": ["Aligned by the mean electrostatic potential, HSE06's valence-band top lies 0.17 eV below r²SCAN+rVV10's, and its conduction-band bottom 0.05 eV above r²SCAN+rVV10's, whose gap is 0.59 eV with the supercell's settings. Unless it is said below, a deep level stays put while those edges move, so its depth changes by that edge's shift.", "With r²SCAN+rVV10, VASP also relaxed the states that are stable or nearly so in a larger supercell, of 95 atoms whose images lie 14.3 Å apart, and corrected them likewise. That changed their energies by +0.15 eV at +1 and +0.08 eV at −1. In that cell they and the perfect crystal were last relaxed with four k-points in place of one, which by itself changed their energies by up to 0.10 eV. The results include those changes, while the structures are the first cell's. Any other charge takes the change of the nearest one that was repeated. Counting from the valence-band top, the first cell alone gave (0/−1) shallow, under 0.01 eV from the valence-band top by a hydrogen-like model.", "The level (0/−1) is shallow: no deeper state of its hole was found by a search that began in PBEsol, and a hydrogen-like model with a calculated band mass of 0.32 free-electron masses binds it by under 0.01 eV. No positive state was found to be stable in the gap (though the crossing (+1/−1) lies only 0.07 eV inside the valence band).", "At a charge of −1, it has 3 Se at 2.19 Å, where Bi had 6 Se at 2.85 to 3.08 Å (of which 3 Se are now 3.84 to 3.87 Å away), and lies 1.0 Å off the site.", "At a charge of +1 it or the atoms near it can rearrange, but the best such structure that was found misses being stable by 0.14 eV where it comes nearest: it has 4 Se at 2.24 to 2.30 Å, where Bi had 6 Se at 2.85 to 3.08 Å (of which 2 Se are now 3.54 to 3.85 Å away), and lies 0.9 Å off the site, and one Se atom has moved 1.8 Å towards the defect's site, and two Se have formed a bond of 2.38 Å.", "The chemical potentials rest on energies at 0 K in r²SCAN+rVV10, by our DFT code, of the elements, the host and any competing phases, each relaxed within its symmetry and searched for lower magnetic states in small cells. Those phases were picked from lists of known and predicted crystals by earlier calculations and learned potentials' estimates, so one may have been missed. Unmeasured cells that seem to be only the host with a little of the guest weren't counted."], "on HSE06": ["Our DFT code then relaxed the perfect cell and four of the defect's structures in HSE06, on the same lattice but without dispersion forces. The perfect cell's atoms moved by up to 0.03 Å, which gained 0.04 eV, and the defect's structures were given the same moves beforehand. The valence-band top and the gap of 0.84 eV are HSE06's by our DFT code for the crystal's own cell, whose atoms were relaxed likewise, but on a k-mesh and with its symmetry kept. That widened the gap by 0.03 eV.", "At each structure's end our DFT code searched for a lower electronic state, with the net spin free. The atoms were held in that search, so it can miss a state that is lower only once they have moved. For the states that count it found none more than 0.03 eV lower.", "With r²SCAN+rVV10, VASP also relaxed the states that are stable or nearly so in a larger supercell, of 95 atoms whose images lie 14.3 Å apart, and corrected them likewise. That changed their energies by +0.15 eV at +1 and +0.08 eV at −1. In that cell they and the perfect crystal were last relaxed with four k-points in place of one, which by itself changed their energies by up to 0.10 eV. HSE06 wasn't run in that cell, and its energies at those charges are given the same changes. Any other charge takes the change of the nearest one that was repeated.", "As the Fermi level rises through the gap, the defect's charge goes from +1 to −1. (+1/−1) lies 0.14 eV above the valence-band top and 0.70 eV below the conduction-band bottom. It takes more than one electron at once (negative U), and there the charge 0 lies 0.14 eV higher by a hydrogen-like estimate.", "Counting from the valence-band top, the study from r²SCAN+rVV10's energies, in HSE06's gap of 0.81 eV on r²SCAN's structure, has (0/−1) shallow, under 0.01 eV from the valence-band top by a hydrogen-like model.", "At a charge of −1, it has 3 Se at 2.19 Å, where Bi had 6 Se at 2.84 to 3.07 Å (of which 3 Se are now 3.86 Å away), and lies 1.0 Å off the site. At a charge of +1, it has 4 Se at 2.23 to 2.29 Å, where Bi had 6 Se at 2.84 to 3.07 Å (of which 2 Se are now 3.54 to 3.84 Å away), and lies 0.9 Å off the site, and one Se atom has moved 1.8 Å towards the defect's site, and two Se have formed a bond of 2.36 Å.", "The defect's own relaxation in HSE06 gained 0.03 eV at +1, 0.12 eV at 0 and 0.01 eV at −1.", "A charge of 0 came out stable in r²SCAN, and here its energy is only an estimate, so the level that skips it may be false.", "This Be has no valence electron left to give once the defect's charge is −1, so at +1 the further holes are on the host's atoms."], "on DD-RSH-CAM": ["Our DFT code then relaxed the perfect cell and four of the defect's structures in DD-RSH-CAM, on the same lattice but without dispersion forces. The perfect cell's atoms moved by up to 0.01 Å, which gained 0.01 eV, and the defect's structures were given the same moves beforehand. The valence-band top and the gap of 0.75 eV are DD-RSH-CAM's by our DFT code for the crystal's own cell, whose atoms were relaxed likewise, but on a k-mesh and with its symmetry kept. That widened the gap by 0.02 eV. DD-RSH-CAM's share of exact exchange falls from 100% at short range to 6% at long range, which is the inverse of the crystal's electronic permittivity, and is half way between at 0.4 Å.", "At each structure's end our DFT code searched for a lower electronic state, with the net spin free. The atoms were held in that search, so it can miss a state that is lower only once they have moved. For the states that count it found none more than 0.03 eV lower.", "With r²SCAN+rVV10, VASP also relaxed the states that are stable or nearly so in a larger supercell, of 95 atoms whose images lie 14.3 Å apart, and corrected them likewise. That changed their energies by +0.15 eV at +1 and +0.08 eV at −1. In that cell they and the perfect crystal were last relaxed with four k-points in place of one, which by itself changed their energies by up to 0.10 eV. DD-RSH-CAM wasn't run in that cell, and its energies at those charges are given the same changes. Any other charge takes the change of the nearest one that was repeated.", "As the Fermi level rises through the gap, the defect's charge goes from +1 to −1. (+1/−1) lies 0.04 eV above the valence-band top and 0.71 eV below the conduction-band bottom. It takes more than one electron at once, but there the charge 0 lies 0.04 eV higher by a hydrogen-like estimate, so near that a negative U isn't shown.", "Counting from the valence-band top, the study from r²SCAN+rVV10's energies, in HSE06's gap of 0.8 eV, has (0/−1) shallow, under 0.01 eV from the valence-band top by a hydrogen-like model.", "At a charge of −1, it has 3 Se at 2.19 Å, where Bi had 6 Se at 2.85 to 3.08 Å (of which 3 Se are now 3.87 Å away), and lies 1.0 Å off the site. At a charge of +1, it has 4 Se at 2.23 to 2.30 Å, where Bi had 6 Se at 2.85 to 3.08 Å (of which 2 Se are now 3.54 to 3.84 Å away), and lies 0.9 Å off the site, and one Se atom has moved 1.8 Å towards the defect's site, and two Se have formed a bond of 2.36 Å.", "The defect's own relaxation in DD-RSH-CAM gained 0.03 eV at +1, 0.03 eV at 0 and 0.01 eV at −1.", "A charge of 0 came out stable in r²SCAN, and here its energy is only an estimate, so the level that skips it may be false.", "The level (+1/−1) lies so near the valence-band top that the charge +1 may not be stable.", "This Be has no valence electron left to give once the defect's charge is −1, so at +1 the further holes are on the host's atoms."]}, "run_times": ["HSE06 single point, with a search for lower states, in our DFT code (50 atoms): 181 s on 8 vCPUs (AMD EPYC).", "HSE06 relaxation, with a search for lower states, in our DFT code, 5 runs (50 atoms): 203 to 2,517 s each on 8 vCPUs (AMD EPYC, Intel Xeon).", "HSE06 band edges of the host in our DFT code (5 atoms): 5 s on 16 vCPUs (AMD EPYC).", "HSE06 relaxation of the host's own cell in our DFT code (5 atoms): 45 s on 8 vCPUs (Intel Xeon).", "HSE06 band edges of the host in our DFT code (5 atoms): 14 s on 8 vCPUs (AMD EPYC).", "DD-RSH-CAM single point, with a search for lower states, in our DFT code (50 atoms): 342 s on 8 vCPUs (AMD EPYC).", "DD-RSH-CAM relaxation, with a search for lower states, in our DFT code, 5 runs (50 atoms): 187 to 3,376 s each on 8 vCPUs (AMD EPYC, Intel Xeon).", "DD-RSH-CAM band edges of the host in our DFT code, 2 runs (5 atoms): 8 to 17 s each on 16 vCPUs (AMD EPYC, Intel Xeon).", "DD-RSH-CAM relaxation of the host's own cell in our DFT code (5 atoms): 32 s on 8 vCPUs (AMD EPYC).", "HSE06 single point of a reference in our DFT code, 2 runs (2 atoms): 12 to 16 s each on 8 vCPUs (AMD EPYC).", "r²SCAN+rVV10 single point, with a search for lower states, in our DFT code, 2 runs (50 atoms): 61 to 154 s each on 8 vCPUs (AMD EPYC, Intel Xeon).", "r²SCAN+rVV10 single point of a reference in our DFT code, 2 runs (2 atoms): 4 to 14 s each on 8 vCPUs (AMD EPYC, Intel Xeon)."]}